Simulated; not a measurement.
{"formula": "Ag2V4O11", "space_group": "C2/m", "property": "Bader charges", "method": {"name": "r²SCAN, with Bader's analysis of the density", "program": "our DFT code", "known_error": "In our tests on over 100 crystals, our DFT code's and VASP's mean charges of an element differed by 0.01 e in the median, and by about 0.3 e at most, in perchlorates, where our DFT code's match a calculation with all the electrons."}, "notes": ["Sites are numbered by element in the order of the structure's list, and are given only where an element's atoms differ by 0.05 e or more.", "A Bader charge is not an oxidation state: in a salt it's usually smaller, and in an alloy it also counts how the atoms share the space.", "Our own script averages the atoms' charges, and gives any maximum of the density on a bond between two like atoms of a non-metal or metalloid to those atoms.", "The remaining notes are on the crystal's structure and ground state.", "r²SCAN puts Cu's and Ag's filled d levels too high, so such a compound's gap is typically 0.8 to 1.5 eV too narrow, and can close."], "structure": {"cell": {"a": 15.269, "b": 3.542, "c": 9.444, "beta": 127.24}, "sites": [["Ag", "4i", 0.1166, 0, 0.725], ["V", "4i", 0.1461, 0, 0.1497], ["V", "4i", 0.3662, 0, 0.5776], ["O", "2a", 0, 0, 0], ["O", "4i", 0.1653, 0, 0.4093], ["O", "4i", 0.178, 0, 0.0167], ["O", "4i", 0.3186, 0, 0.3582], ["O", "4i", 0.3465, 0, 0.7821], ["O", "4i", 0.5006, 0, 0.312]], "relaxed_in": "r²SCAN", "starting_structure": "a measured one from the Crystallography Open Database"}, "values": {"mean_charges_e": {"Ag": 0.83, "V": 2.31, "O": -0.99}, "charges_of_unlike_sites_e": {"O1": -0.99, "O2": -1.16, "O3": -0.79, "O4": -1.02, "O5": -1.1, "O6": -0.88}, "mean_basin_volumes_Å3": {"Ag": 17.9, "V": 6.6, "O": 12.8}}, "ground_state": {"method": "r²SCAN", "program": "our DFT code", "energy_above_hull_meV_per_atom": 4, "magnetic_order": "none"}, "run_times": {"this_property": ["Our DFT code, r²SCAN single point with Bader charges (17 atoms, 192 k-points): 16 s on 16 vCPUs (Intel Xeon)."]}}